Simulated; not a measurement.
{"formula": "Fe2Zn", "space_group": "I4/mmm", "property": "relaxed structure and formation energy", "method": {"name": "r²SCAN", "program": "dft", "known_error": "On magnetic metals in our tests, it missed measured formation enthalpies by 0.08 eV per atom and volumes by 2% on average. Its competing phases and elements may have used any of our builds. Put on one zero, their energies agreed within 0.13 meV per atom in nine of ten, but about one magnetic run in fifty ended in another state."}, "notes": ["A learned potential took the relaxation's first steps, and DFT finished it. No distortion of lower symmetry was looked for, except any that an order of spins or orbitals brings, so the crystal may be unstable against one.", "The hull is built from a list of measured and predicted phases of these elements, in the same method. Most of those were relaxed by a learned potential and then loosely by DFT, which in a few left the potential's cell as it was.", "In our tests the cohesive energies of 22 transition metals missed by 0.4 eV per atom on average, and a compound carries its elements' errors in proportion.", "The states at the Fermi level are averaged over about 0.1 eV.", "The formation energy is relative to ferromagnetic bcc Fe and hcp Zn.", "r²SCAN puts the magnetic metals Cr, Fe and Co too low in energy beside many of their compounds, so one that has been made can seem unstable, most of all where that element is among its competing phases. In our tests, the formation energies of CoSb, Co₂P, Zr₂Co, HfCo₂, FeGe, FeSi and Cr₃Si lay about 0.1 to 0.2 eV per atom above measured ones, but those of Pt's alloys with Cr or Fe (CrPt₃, FePt, FePt₃ and Fe₃Pt) lay about as far below.", "r²SCAN can give a metal moments that are too large, or that the real one lacks, and can choose the wrong order."], "caution": "Some of these results are doubtful; see the notes after them.", "structure": {"cell": {"a": 2.981, "c": 8.345}, "sites": [["Fe", "4e", 0, 0, 0.3234], ["Zn", "2a", 0, 0, 0]], "relaxed_in": "r²SCAN", "before_relaxation": {"source": "a calculated one from the Alexandria database", "space_group": "I4/mmm", "cell": {"a": 2.981, "c": 8.314}, "sites": [["Fe", "4e", 0, 0, 0.3233], ["Zn", "2a", 0, 0, 0]]}}, "values": {"formation_energy_eV_per_atom": 0.046, "energy_above_hull_meV_per_atom": 61, "cohesive_energy_eV_per_atom": 3.55, "band_gap_eV": 0.0, "states_at_fermi_level_per_eV_per_atom": 0.6, "unenhanced_sommerfeld_coefficient_mJ_per_K2_per_mol_of_atoms": 1.41, "density_g_per_cm3": 7.93, "volume_Å3_per_atom": 12.36, "magnetic_order": "ferromagnetic", "kind_of_order_is_decided_in_this_method": true, "net_moment_μB_per_formula_unit": 5.14, "dimensions_of_bonding": 3, "is_polar": false, "nearest_neighbours_Å": {"Fe–Fe": 2.44, "Fe–Zn": 2.57}, "neighbours": {"Fe": "9 Fe (4 at 2.44, 1 at 2.95 and 4 at 2.98 Å) and 5 Zn (4 at 2.57 and 1 at 2.70 Å)", "Zn": "10 Fe (8 at 2.57 and 2 at 2.70 Å) and 4 Zn at 2.98 Å"}, "lowest_mixture_of_other_formulas": [{"formula": "Fe", "share_of_atoms": 0.518}, {"formula": "Fe4Zn9", "space_group": "I-43m", "share_of_atoms": 0.481, "formation_energy_eV_per_atom": -0.031, "structure_is_from": "the Materials Project"}], "energy_above_that_mixture_meV_per_atom": 61}, "notes_on_the_results": {"notes": ["Another structure of this formula, one from Alexandria in space group P-3m1, lies 14 meV per atom below the crystal. That structure has a formation energy of 0.032 eV per atom and 12.0 Å³ per atom, and is listed with 3 atoms in its primitive cell. On its own mesh of k-points, that structure's gap is zero in r²SCAN."]}, "run_times": {"relaxation_and_ground_state": ["The learned potential PET-OMat, first guess at the structure, which DFT may not use (3 atoms): 9 s on 4 vCPUs (AMD EPYC).", "r²SCAN single point, 14 runs: from 5 s (3 atoms, 1,200 k-points, light settings) to 21 s (12 atoms, 400 k-points, spin-polarised, light settings) on 4 vCPUs (Intel Xeon), summing to 2.8 min.", "r²SCAN single point (12 atoms, 432 k-points, spin-polarised, light settings): 11 s on 16 vCPUs (Intel Xeon).", "r²SCAN relaxation, 4 runs (spin-polarised): from 13 s (3 atoms, 972 k-points, 6 steps) to 30 s (3 atoms, 972 k-points, 13 steps) on 4 vCPUs (Intel Xeon), summing to 76 s.", "r²SCAN relaxation, 2 runs (spin-polarised, 7 steps): 21 s (12 atoms, 320 k-points) and 22 s (3 atoms, 6,561 k-points) on 16 vCPUs (Intel Xeon).", "r²SCAN single point (3 atoms, 1,200 k-points, spin-polarised, light settings): 22 s on 4 vCPUs (Intel Xeon).", "r²SCAN single point with band energies (3 atoms, 6,561 k-points, bands at 545 k-points, spin-polarised): 11 s on 16 vCPUs (Intel Xeon).", "Together these used 35 vCPU-minutes."]}}